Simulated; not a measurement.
{"formula": "CaZrTeO6", "space_group": "P-31c", "property": "surface energy and band edges", "of": {"face": "(1 0 -1 2)", "termination": "O, with O at 0.08 Å, O at 0.19 Å and O at 0.36 Å beneath it as cut"}, "method": {"name": "r²SCAN on a slab, with HSE06 for the band edges that are marked so", "program": "dft", "known_error": "In our tests on ten faces, ionisation energies were on average 0.4 eV off in HSE06 and 0.8 in r²SCAN, and up to 1.1 and 1.7 too low (MgO), and seven faces' affinities 0.3 and 0.4 eV off on average, and up to 0.9 and 1.2; the surface energy is untested."}, "notes": ["The band edges are the crystal's own, and leave out the face's states in the gap.", "The cut breaks 5.5 Ca–O (2.41 Å), 2.7 Te–O (1.93 Å) and 2.7 Zr–O (2.11 Å) bonds per nm², for the two new faces together.", "The slab is bare and stoichiometric. A learned potential (PET-OMat) chose its cut and starting positions, from which r²SCAN relaxed it, with its middle held. A reconstruction may have been missed.", "The values leave out spin–orbit coupling.", "The remaining notes are on the crystal's structure and ground state.", "The crystal lies 43 meV per atom above another structure of this formula, one from our own calculations in space group Pna2_1.", "The gap in r²SCAN is typically 20 to 30% too narrow, by our tests."], "structure": {"cell": {"a": 5.378, "c": 9.818}, "sites": [["Ca", "2b", 0, 0, 0], ["Zr", "2c", "1/3", "2/3", 0.25], ["Te", "2d", "2/3", "1/3", 0.25], ["O", "12i", 0.0247, 0.3799, 0.6407]], "relaxed_in": "r²SCAN", "starting_structure": "a calculated one from the Alexandria database", "slab": {"atoms": 108, "thickness_A": 20.3, "surface_cell": {"a": 5.38, "b": 13.53, "gamma": 90.0}}}, "values": {"surface_energy_J_per_m2": 0.98, "ionisation_energy_eV": 7.68, "electron_affinity_eV": 3.84, "ionisation_energy_hse06_eV": 8.5, "electron_affinity_hse06_eV": 3.53, "gap_at_face_eV": 2.6, "filled_surface_states_above_valence_top_eV": 0.65, "empty_surface_states_below_conduction_bottom_eV": 0.58, "tensile_surface_stress_averaged_over_directions_N_per_m": 0.8, "outer_atoms_move_out_from_slab_middle_A": {"O": -0.05}}, "ground_state": {"method": "r²SCAN", "program": "dft", "energy_above_hull_meV_per_atom": 43, "magnetic_order": "none"}, "run_times": {"this_property": ["The learned potential PET-OMat, first guess at the structure, which DFT may not use (18 atoms): 12 s on 4 vCPUs (AMD EPYC).", "The learned potential PET-OMat, screening and relaxations of candidate slabs, 3 runs (at most 128 atoms): from 93 s (1 face) to 9.8 min (13 faces) on 16 vCPUs (Intel Xeon), summing to 14 min.", "r²SCAN relaxation in a fixed cell, 6 runs (cell with vacuum): from 50 s (72 atoms, 6 k-points, 6 steps) to 5.3 min (162 atoms, 4 k-points, 8 steps) on 16 vCPUs (Intel Xeon), summing to 13 min.", "r²SCAN single point, 11 runs: from 18 s (36 atoms, 36 k-points) to 2.6 min (108 atoms, 8 k-points, cell with vacuum) on 16 vCPUs (Intel Xeon), summing to 14 min.", "r²SCAN single point (18 atoms, 64 k-points): 22 s on 4 vCPUs (Intel Xeon).", "r²SCAN single point with band energies, 3 runs (cell with vacuum): from 2.3 min (108 atoms, 12 k-points, bands at 22 k-points) to 11 min (162 atoms, 6 k-points, bands at 12 k-points) on 16 vCPUs (Intel Xeon), summing to 17 min.", "r²SCAN single point with band energies, 2 runs (18 atoms, bands at 1 k-point): 10 s (32 k-points) and 12 s (48 k-points) on 4 vCPUs (Intel Xeon).", "HSE06 single point with band energies (18 atoms, 32 k-points, bands at 2 k-points): 28 s on 16 vCPUs (AMD EPYC).", "HSE06 single point, 3 runs (cell with vacuum): from 3.1 min (108 atoms, 2 k-points) to 4.8 min (72 atoms, 3 k-points) on 16 vCPUs (Intel Xeon), summing to 12 min.", "Together these used 19 vCPU-hours.", "These runs were for 3 cuts of its faces together."]}}